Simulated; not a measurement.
{"formula": "C10H10LiNO3", "space_group": "C2", "property": "Seebeck coefficient against doping and temperature", "of": {"carriers": "holes"}, "method": {"name": "Boltzmann equation at a constant relaxation time, on HSE06's bands with spin–orbit coupling, as our own script fitted them to its levels and r²SCAN's", "program": "The DFT code and BoltzTraP2 26.3.1", "known_error": "In our only tests with gaps over 1 eV in r²SCAN, on three oxides and TiCoSb, whose gaps reach 2.2 eV, it fell short of all 14 measured coefficients, typically by a third. Our checks add no k-points between the lines that a note describes, so a value can occasionally be off by several times what they show, above all where many bands cross near an edge, as in a supercell."}, "notes": ["Each mass is that of one parabolic band with as many holes and the same conductivity or Seebeck coefficient.", "While one sign of carrier conducts, the coefficient depends on how the relaxation time changes with energy, and not on its length. The second set of values has scattering in proportion to the density of states, which in doped crystals missed measurements by more, nearly always falling short, and sometimes had the wrong sign.", "The highest power factor is sought among the dopings of 10¹⁷ to 10²¹ per cm³ that give the coefficient the carriers' own sign, and leave the Fermi level within 0.5 eV of the gap.", "Doping only moves the Fermi level in the static crystal's bands, which is crude at 10²¹ per cm³. Phonon drag and polarons are left out, and whether the crystal can be so doped or so heated isn't calculated.", "The remaining notes are on the crystal's structure and ground state.", "The gap in r²SCAN+rVV10 is typically 20 to 30% too narrow, by our tests."], "caution": "Some of these results are doubtful; see the notes after them.", "structure": {"cell": {"a": 14.362, "b": 5.045, "c": 13.557, "beta": 112.73}, "sites": [["Li", "4c", 0.1913, 0.0058, 0.01], ["C", "4c", 0.0045, 0.2224, 0.7492], ["C", "4c", 0.0043, 0.3752, 0.1583], ["C", "4c", 0.0959, 0.5121, 0.9105], ["C", "4c", 0.127, 0.7083, 0.626], ["C", "4c", 0.1297, 0.524, 0.549], ["C", "4c", 0.154, 0.6041, 0.2873], ["C", "4c", 0.1943, 0.6949, 0.7305], ["C", "4c", 0.2018, 0.3278, 0.5792], ["C", "4c", 0.2271, 0.8093, 0.3145], ["C", "4c", 0.2297, 0.9953, 0.2347], ["O", "4c", 0.0952, 0.7571, 0.9217], ["O", "4c", 0.166, 0.9824, 0.138], ["O", "4c", 0.1716, 0.3619, 0.9506], ["N", "4c", 0.0844, 0.5733, 0.1921], ["H", "4c", 0.0219, 0.2341, 0.1064], ["H", "4c", 0.0239, 0.3532, 0.6958], ["H", "4c", 0.0637, 0.0756, 0.7824], ["H", "4c", 0.0652, 0.1162, 0.2963], ["H", "4c", 0.0709, 0.8655, 0.6022], ["H", "4c", 0.075, 0.5366, 0.4675], ["H", "4c", 0.0871, 0.7145, 0.1378], ["H", "4c", 0.1556, 0.4659, 0.3493], ["H", "4c", 0.1926, 0.8372, 0.7898], ["H", "4c", 0.2055, 0.1828, 0.5214]], "relaxed_in": "r²SCAN+rVV10", "starting_structure": "a measured one from the Crystallography Open Database"}, "values": {"net_doping_per_cm3": [1e+18, 1e+19, 1e+20, 1e+21], "seebeck_coefficient_microvolt_per_K": {"300 K": [663, 465, 268, 81], "600 K": [722, 523, 325, 127], "900 K": [747, 549, 350, 148]}, "seebeck_coefficient_with_scattering_by_density_of_states_microvolt_per_K": {"300 K": [622, 425, 231, 70], "600 K": [701, 502, 305, 111], "900 K": [733, 535, 336, 136]}, "seebeck_coefficient_by_axis_microvolt_per_K": {"best conducting": {"300 K": [686, 487, 290, 93], "600 K": [732, 534, 335, 132], "900 K": [752, 554, 355, 151]}, "second": {"300 K": [612, 414, 215, 33], "600 K": [695, 497, 300, 118], "900 K": [738, 540, 342, 149]}, "third": {"300 K": [616, 418, 218, -6], "600 K": [664, 466, 266, 54], "900 K": [694, 496, 296, 88]}}, "conductivity_over_relaxation_time_1e18_per_ohm_m_s": {"300 K": [0.0032, 0.032, 0.31, 2.1], "600 K": [0.0019, 0.019, 0.19, 1.5], "900 K": [0.0013, 0.013, 0.13, 1.1]}, "conductivity_over_relaxation_time_by_axis_1e18_per_ohm_m_s": {"best conducting": {"300 K": [0.0067, 0.066, 0.65, 5.3], "600 K": [0.0045, 0.045, 0.44, 3.7], "900 K": [0.0032, 0.032, 0.32, 2.7]}, "second": {"300 K": [0.0021, 0.02, 0.18, 0.72], "600 K": [0.00087, 0.0086, 0.083, 0.56], "900 K": [0.00056, 0.0055, 0.054, 0.43]}, "third": {"300 K": [0.001, 0.01, 0.093, 0.37], "600 K": [0.00039, 0.0039, 0.037, 0.21], "900 K": [0.00021, 0.0021, 0.02, 0.13]}}, "fermi_level_below_the_valence_band_top_eV": {"300 K": [-0.15, -0.09, -0.03, 0.05], "600 K": [-0.35, -0.23, -0.11, 0.03], "900 K": [-0.57, -0.39, -0.21, -0.01]}, "conductivity_mass_in_electron_masses": {"300 K": [8.7, 8.7, 9.1, 13], "600 K": [15, 15, 15, 19], "900 K": [21, 21, 22, 26]}, "seebeck_mass_in_electron_masses": {"300 K": [3.7, 3.7, 3.7, 2.8], "600 K": [2.9, 2.9, 2.9, 2.4], "900 K": [2.4, 2.4, 2.3, 2.0]}, "highest_power_factor_over_relaxation_time_1e10_W_per_m_K2_s": {"300 K": 2.6, "600 K": 2.9, "900 K": 2.7}, "doping_at_that_power_factor_per_cm3": {"300 K": 3e+20, "600 K": 4e+20, "900 K": 6e+20}, "seebeck_coefficient_at_that_power_factor_microvolt_per_K": {"300 K": 188, "600 K": 196, "900 K": 200}, "gap_of_these_bands_eV": 2.97}, "ground_state": {"method": "r²SCAN+rVV10", "program": "dft", "energy_above_hull_meV_per_atom": 158, "magnetic_order": "none"}, "notes_on_the_results": {"notes": ["The holes are so heavy that they may hop rather than move in bands, which the calculation assumes.", "The bands are r²SCAN's, corrected by a fit to HSE06's own levels at 36 k-points. Near the edges the fit misses a point that is left out of it by about 1 meV, on average.", "The bands have a gap of 2.97 eV, against a gap of 2.29 eV in r²SCAN with spin–orbit coupling.", "The sums count the calculated bands' states within 1.2 eV of the band edges, with BoltzTraP2's limit on the Fermi function's argument (fd._FD_XMAX) set to 60. For the second set, our script finds the mean squared velocity at each energy in bins of 0.005 meV, on up to eight randomly shifted k-meshes.", "BoltzTraP2 interpolated the bands from 162 k-points that symmetry leaves distinct, and misses further points near the edges by about 1 meV. The crystal's lattice planes lie up to 12.5 Å apart, so each k-point near a band edge was put on a line of 12 across the zone, at right angles to those planes. As a check, the sums were repeated with lines of half as many, and with a Fourier series that is smoother from one line to the next, each time with other random shifts. That changes the given tables of Seebeck coefficients and conductivities by 3% or less, with a coefficient's size taken as at least 86 μV/K and at most 500.", "The values without an axis are for grains of all orientations side by side. In so low a symmetry the axes are the conductivity's principal ones, which are found anew at each doping and temperature. It can conduct under 5% as well along the third as it does at best, so the coefficient there is of little use.", "The remaining notes are on the crystal's structure and ground state.", "Its volume ends 5% smaller than in the measured structure from which it began. The calculation leaves out thermal and zero-point expansion."]}, "run_times": {"this_property": ["r²SCAN single point, 2 runs (50 atoms): 8 s (25 k-points) and 21 s (120 k-points) on 16 vCPUs (AMD EPYC).", "r²SCAN single point with band energies, 3 runs (50 atoms, 25 k-points): from 14 s (bands at 20 k-points) to 32 s (bands at 78 k-points) on 16 vCPUs (AMD EPYC), summing to 68 s.", "r²SCAN+SOC single point with band energies, 4 runs (50 atoms, 25 k-points): from 26 s (bands at 6 k-points) to 58 s (bands at 32 k-points) on 16 vCPUs (Intel Xeon), summing to 2.9 min.", "Gaussian-process model of a hybrid's correction to the bands, 3 runs: 1 to 2 s each on 4 vCPUs (AMD EPYC), summing to 5 s.", "HSE06+SOC single point with band energies, 4 runs (50 atoms, 15 k-points, light settings): from 1.7 min to 4.1 min (both of those: bands at 9 k-points) on 32 vCPUs, summing to 13 min.", "r²SCAN+SOC single point with band energies, 2 runs (50 atoms, 25 k-points, bands at 61 k-points): 2.4 to 2.6 min each on 16 vCPUs (Intel Xeon).", "BoltzTraP2, band interpolation and Boltzmann transport, 3 runs (50 atoms, 4 bands): from 11 s to 11 s (both of those: 162 irreducible k-points) on 4 vCPUs (AMD EPYC), summing to 33 s.", "Together these used 9.3 vCPU-hours."]}}